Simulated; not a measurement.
{"formula": "TiRhIr", "space_group": "P6_3/mmc", "property": "optical response and colour of a metal", "method": {"name": "r²SCAN", "program": "dft", "known_error": "In our tests on 21 metals, its reflectance near 633 nm missed the measured one by 4 percentage points in the median, but by 19 to 28 in copper, TiN and AuAl₂, and in an earlier test by 38 in VN."}, "notes": ["The spectrum is that of independent particles, without local fields or spin–orbit coupling. The free electrons' damping isn't calculated, but taken as 0.1 eV. The transitions between bands are smeared by 0.1 eV, and their lifetimes, which would smooth peaks and dips, are left out.", "A reflectance is a flat surface's at normal incidence, and the colour is that of its mirror reflection in daylight. They and ε are means over polarisations. The film is free-standing and has that mean ε, and the sunlight is AM1.5G. The sphere is far smaller than the wavelength, and a value for a range is a mean over photon energy.", "The lowest plasmon is taken as the first energy at which ε₁ rises through zero with an ε₂ under 2, or under 5 if that zero is sharp. The strongest peak of energy loss can lie far higher. Over 8 eV ε₁ often grazes zero, so the plasmon can be many eV wide, and another zero could have counted. Its energy hasn't been tested against measurement."], "values": {"unscreened_plasma_energy_of_free_electrons_eV": 4.23, "least_unscreened_plasma_energy_over_polarisations_eV": 3.57, "polarisation_of_plasmon_and_onset": "along c", "lowest_plasmon_eV": 10.44, "interband_onset_eV": null, "reflectance_percent": {"450 nm": 61, "550 nm": 60, "633 nm": 59, "650 nm": 59}, "permittivity_at_633_nm": {"ε1": 21, "ε2": 39}, "interband_ε2": {"0.5 eV": 52, "0.75 eV": 36, "1 eV": 17, "1.25 eV": 15, "1.5 eV": 22, "2 eV": 39, "3 eV": 38, "5 eV": 10}, "colour_CIELAB": {"L*": 82, "a*": 1, "b*": -1, "C*": 1}, "sunlight_absorbed_by_an_opaque_piece_percent": 41, "daylight_through_a_10_nm_film_percent": 10, "width_of_hyperbolic_range_eV": 0.05, "absorption_of_a_small_sphere_in_water_um2_per_um3": {"400 to 700 nm": 6.2, "700 to 1350 nm": 3.4}, "mean_interband_ε2_from_800_to_2500_nm": 27}, "structure": {"cell": {"a": 4.298, "c": 5.369}, "sites": [["Ti", "2c", "1/3", "2/3", 0.25], ["Rh", "2d", "1/3", "2/3", 0.75], ["Ir", "2a", 0, 0, 0]], "relaxed_in": "r²SCAN", "starting_structure": "a calculated one from the Alexandria database"}, "ground_state": {"method": "r²SCAN", "program": "dft", "energy_above_hull_meV_per_atom": 48, "magnetic_order": "none"}, "notes_on_the_results": {"notes": ["The free electrons' plasma energy is 4.23 eV (3.6 across c and 5.3 along c). The plasmon is given for light polarised along c, where the crystal conducts best. That polarisation's ε₁ first rises through zero at 1.38 eV, but with an ε₂ of 13 that is too damped to count as a plasmon. The lowest zero that is sharp, or has little loss, is the plasmon at 10.44 eV.", "Up to 8 eV, the mean ε₂ of the transitions between bands has local peaks of 39 at 2.0 eV and 38 at 2.9 eV. For light polarised along c, the ε₂ of the transitions between bands is already over 1 at 0.3 eV, the lowest energy that is looked at, so no onset is given. A clear window, in which it stays under 1 just above the plasmon, is looked for only where the plasmon lies under 5 eV.", "At 633 nm, by axis, ε is 20 + 48i across c and 23 + 22i along c. Depending on the polarisation, it reflects 63% across c and 51% along c, a contrast of 12 points.", "Between 0.5 and 5 eV, a small sphere of it in water absorbs with its most prominent peak at 1.38 eV, where its cross-section for each volume is 4.6 μm² per μm³ and ε is 0.12 + 13i for the polarisation that absorbs most. By 5 eV that cross-section has risen further, to 42. The sphere's plasmon needs ε₁ near −3.5 and a small ε₂.", "From 1.02 eV to 1.07 eV the crystal is hyperbolic: ε₁ is negative for one polarisation and positive for another, and in both larger in size than ε₂. The loss matters least at 1.05 eV, where ε is 19 + 17i across c and −22 + 20i along c. Its lower end is set by the positive ε₁, and just beyond it ε is 17 + 18i across c. Its upper end is set by the negative ε₁, and just beyond it ε is −19 + 19i along c."]}, "run_times": {"this_property": ["r²SCAN single point with independent-particle optics (6 atoms, 800 k-points, 105 bands, k·p interpolation between the k-points): 55 s on 4 vCPUs (AMD EPYC)."]}}